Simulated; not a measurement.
{"formula": "NbSbF10", "space_group": "P-1", "property": "electronic permittivity and Born charges", "method": {"name": "HSE06 perturbation theory, with the ions held, on the structure from r²SCAN+rVV10", "program": "dft", "known_error": "In our tests of HSE06 on 19 crystals without moments, the electronic permittivity was typically 2% from the measured one, and at worst 35% too low."}, "notes": ["The indices and the reflectance, at normal incidence, hold well below the gap and above the vibrations, and the polarisability is by Clausius and Mossotti's relation. A single permittivity is a mean over directions, and the single index and the reflectance follow from the mean electronic permittivity. The principal indices are listed lowest first, and the birefringence is their spread.", "Tensors have x along a and y in the plane of a and b, and a Born tensor is that of the atom at its site's listed position, with a row for each direction of the field. An element's sites are numbered in the structure's order.", "The structure's stability wasn't tested in HSE06.", "The values leave out spin–orbit coupling.", "The remaining notes are on the crystal's structure and ground state.", "The gap of a halide in r²SCAN+rVV10 is typically 25 to 35% too narrow, by our tests."], "caution": "The crystal's structure or ground state is in some doubt; see the notes after the results.", "values": {"electronic_permittivity": 2.11, "refractive_index": 1.45, "principal_refractive_indices": [1.443, 1.453, 1.46], "birefringence": 0.017, "reflectance_below_the_gap": 0.034, "electronic_polarisability_Å3_per_formula_unit": 11.0, "electronic_permittivity_tensor": [[2.11, 0, 0.01], [0, 2.08, -0.01], [0.01, -0.01, 2.13]], "born_charges_e": [{"site": "Nb", "mean": 4.88, "tensor": [[5.03, 0.09, 0.15], [-0.13, 4.63, -0.06], [-0.02, 0, 4.98]]}, {"site": "Sb", "mean": 4.25, "tensor": [[4.33, -0.18, -0.04], [0.07, 4.49, 0.16], [0.09, 0.13, 3.94]]}, {"site": "F1", "mean": -0.86, "tensor": [[-1.0, -0.53, -0.3], [-0.46, -0.99, -0.26], [-0.27, -0.29, -0.6]]}, {"site": "F2", "mean": -0.91, "tensor": [[-0.52, 0.01, 0.13], [0, -0.52, 0.18], [0.16, 0.08, -1.69]]}, {"site": "F3", "mean": -1.15, "tensor": [[-1.49, 0.87, 0.27], [0.76, -1.33, -0.25], [0.25, -0.28, -0.65]]}, {"site": "F4", "mean": -0.9, "tensor": [[-0.54, -0.02, 0], [0.01, -0.87, 0.47], [0, 0.61, -1.29]]}, {"site": "F5", "mean": -0.78, "tensor": [[-0.95, -0.14, 0], [-0.21, -0.79, -0.02], [-0.05, -0.03, -0.59]]}, {"site": "F6", "mean": -0.86, "tensor": [[-0.77, 0.28, 0.02], [0.3, -1.19, 0], [0.03, 0, -0.61]]}, {"site": "F7", "mean": -1.16, "tensor": [[-1.47, -0.87, -0.26], [-0.79, -1.35, -0.27], [-0.22, -0.27, -0.67]]}, {"site": "F8", "mean": -0.83, "tensor": [[-0.59, 0.04, -0.04], [0.01, -0.66, -0.04], [-0.04, -0.03, -1.25]]}, {"site": "F9", "mean": -0.8, "tensor": [[-0.65, 0.01, -0.06], [0, -0.69, 0.15], [-0.07, 0.15, -1.08]]}, {"site": "F10", "mean": -0.87, "tensor": [[-1.38, 0.45, 0.14], [0.43, -0.73, -0.05], [0.14, -0.07, -0.49]]}]}, "structure": {"cell": {"a": 5.526, "b": 7.082, "c": 9.167, "alpha": 87.46, "beta": 74.67, "gamma": 79.64}, "sites": [["Nb", "2i", 0.1698, 0.3587, 0.2123], ["Sb", "2i", 0.4712, 0.2316, 0.6876], ["F", "2i", -0.0309, 0.8172, 0.8606], ["F", "2i", 0.0438, 0.3345, 0.4171], ["F", "2i", 0.2099, 0.4644, 0.7411], ["F", "2i", 0.2018, 0.5356, 0.0567], ["F", "2i", 0.2139, 0.0955, 0.6862], ["F", "2i", 0.258, 0.975, 0.3566], ["F", "2i", 0.2931, 0.5946, 0.3039], ["F", "2i", 0.4352, 0.197, 0.8955], ["F", "2i", 0.4837, 0.7017, 0.5154], ["F", "2i", 0.501, 0.2432, 0.1794]], "relaxed_in": "r²SCAN+rVV10", "starting_structure": "a measured one from the Crystallography Open Database"}, "ground_state": {"method": "r²SCAN+rVV10", "program": "dft", "energy_above_hull_meV_per_atom": 0, "magnetic_order": "none"}, "notes_on_the_results": {"notes": ["The remaining notes are on the crystal's structure and ground state.", "The crystal's relaxation moved far from the starting structure.", "Its volume ends 10% smaller than in the measured structure from which it began. The calculation leaves out thermal and zero-point expansion."]}, "run_times": {"this_property": ["HSE06 single point (24 atoms, 12 k-points): 20 s on 16 vCPUs (AMD EPYC).", "HSE06 DFPT permittivity and Born charges with their ground state (24 atoms, 12 k-points): 7.0 min on 16 vCPUs (AMD EPYC).", "Together these used 2.0 vCPU-hours."]}}